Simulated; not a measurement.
{"formula": "YSb", "space_group": "Pm-3m", "property": "plasma frequency and Fermi velocity", "method": {"name": "r²SCAN+rVV10", "program": "The DFT code and BoltzTraP2 26.3.1", "known_error": "In our tests on 28 metals, its plasma frequencies missed the measured ones by 13% in the median and were mostly too high, most of all in the magnets Fe and FeSn, at 1.7 and 2.6 times the measured."}, "notes": ["BoltzTraP2 interpolated the bands from 5850 irreducible k-points. The sums over the Fermi surface are at 300 K, without spin–orbit coupling. The plasma frequency is Drude's, unscreened. All electrons are taken to have one mean free path λ, which isn't calculated. Correlations that make electrons heavier are left out."], "structure": {"cell": {"a": 3.785}, "sites": [["Y", "1a", 0, 0, 0], ["Sb", "1b", 0.5, 0.5, 0.5]], "relaxed_in": "r²SCAN+rVV10", "starting_structure": "a calculated one from the Open Quantum Materials Database"}, "values": {"plasma_frequency_eV": 3.71, "rms_fermi_velocity_1e5_m_per_s": 5.48, "resistivity_times_mean_free_path_1e-16_ohm_m2": 21.1}, "ground_state": {"method": "r²SCAN+rVV10", "program": "dft", "energy_above_hull_meV_per_atom": 438, "magnetic_order": "none"}, "notes_on_the_results": {"notes": ["On their own k-mesh, these sums have 0.48 states per eV and atom at the Fermi level.", "The remaining notes are on the crystal's structure and ground state.", "The crystal lies 438 meV per atom above another structure of this formula, a measured one (COD 1539216) in space group Fm-3m."]}, "run_times": {"this_property": ["r²SCAN+rVV10 single point with band energies, 9 runs (2 atoms, 864 k-points): from 4 s (bands at 60 k-points) to 11 s (bands at 320 k-points) on 4 vCPUs (AMD EPYC), summing to 68 s.", "r²SCAN+rVV10 single point with band energies, 3 runs (2 atoms, 864 k-points): from 7 s (bands at 2,109 k-points) to 8 s (bands at 2,925 k-points) on 16 vCPUs (AMD EPYC), summing to 22 s.", "BoltzTraP2, band interpolation and Boltzmann transport, 5 runs (2 atoms, 4 bands): from 12 s (60 irreducible k-points) to 83 s (2,109 irreducible k-points) on 4 vCPUs (AMD EPYC), summing to 2.4 min.", "BoltzTraP2, band interpolation and Boltzmann transport (2 atoms, 4 bands, 5,850 irreducible k-points): 7.0 min on 32 vCPUs (AMD EPYC).", "Together these used 4.1 vCPU-hours."]}}